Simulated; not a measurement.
{"formula": "La2(SeO3)3", "space_group": "P-1", "property": "spin–orbit splittings at the band edges", "method": {"name": "r²SCAN with spin–orbit coupling", "program": "dft", "known_error": "In our tests on 11 semiconductors with no atom heavier than tellurium, r²SCAN's split-off energies were typically 5% under the measured ones (in Carrier and Wei, arXiv:cond-mat/0403409), while its gaps are usually too narrow, and its spin splittings have had only one test against measurement (Sakano et al., arXiv:1205.3005)."}, "notes": ["The bands, and so the gap, were made self-consistent with spin–orbit coupling, with no atom moved.", "The crystal has an inversion, which with time reversal keeps every level twofold, so no band's spins are split.", "Coordinates of k are in the reciprocal axes of the conventional cell.", "The remaining notes are on the crystal's structure and ground state.", "The gap in r²SCAN is typically 20 to 30% too narrow, by our tests."], "structure": {"cell": {"a": 7.209, "b": 8.109, "c": 9.386, "alpha": 70.54, "beta": 75.76, "gamma": 63.77}, "sites": [["La", "2i", 0.1303, 0.346, 0.3241], ["La", "2i", 0.2707, 0.6929, 0.8736], ["Se", "2i", 0.0528, 0.8196, 0.2589], ["Se", "2i", 0.3056, 0.2346, 0.9651], ["Se", "2i", 0.3688, 0.7787, 0.4927], ["O", "2i", 0.032, 0.3347, 0.5963], ["O", "2i", 0.1143, 0.2076, 0.1051], ["O", "2i", 0.1456, 0.7826, 0.6146], ["O", "2i", 0.1603, 0.0309, 0.8306], ["O", "2i", 0.1879, 0.436, 0.8336], ["O", "2i", 0.1889, 0.6646, 0.1469], ["O", "2i", 0.3252, 0.0073, 0.4233], ["O", "2i", 0.3977, 0.3362, 0.055], ["O", "2i", 0.4739, 0.3078, 0.3641]], "relaxed_in": "r²SCAN", "starting_structure": "a guess, made by putting other elements into another crystal's structure, and relaxing or resizing it with learned potentials"}, "values": {"r²SCAN_gap_without_the_coupling_eV": 4.48, "r²SCAN_gap_with_the_coupling_eV": 4.48, "valence_top_at": "near k = (0.25, −0.17, 0.17)", "conduction_bottom_at": "near k = (0.19, 0.52, 0.29)", "valence_spin_splitting_meV": 0, "valence_spin_splitting_coefficient_α_eV_Å": 0, "conduction_spin_splitting_meV": 0, "conduction_spin_splitting_coefficient_α_eV_Å": 0}, "ground_state": {"method": "r²SCAN", "program": "dft", "energy_above_hull_meV_per_atom": 8, "magnetic_order": "none"}, "notes_on_the_results": {"notes": ["Without the coupling, neither edge is a threefold level that lies clear of the other bands, so no split-off energy is given.", "The remaining notes are on the crystal's structure and ground state.", "The crystal lies 8 meV per atom above another structure of this formula, a measured one (COD 2010987) in space group Pnma."]}, "run_times": {"this_property": ["r²SCAN+SOC single point with band energies (28 atoms, 24 k-points, with a search for the band edges over many further k-points): 42 s on 16 vCPUs (AMD EPYC)."]}}